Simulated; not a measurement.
{"formula": "C2H7NO2S", "space_group": "P2_1/c", "property": "electric field gradients and quadrupole couplings", "method": {"name": "r²SCAN+rVV10", "program": "dft", "known_error": "In our tests on 74 crystals, 83 quadrupole couplings of various elements lay typically 10% from the measured ones, and within 25% four times in five, though small ones can be far off."}, "notes": ["The gradients are for atoms at rest. Vzz is the tensor's principal value of largest size. A coupling is the size of eQVzz/h, for the isotope's tabulated quadrupole moment Q (Stone, IAEA, INDC(NDS)-0833, 2021). A site's number counts its element's sites in the structure's order.", "Our tests had no ²H, and no ¹⁴N in a molecule. Where water or a CH₃, NH₃ or NH₄ group turns, a measured coupling is an average, and can be far smaller.", "The remaining notes are on the crystal's structure and ground state.", "In a crystal of molecules, the gap in r²SCAN+rVV10 was typically 35 to 45% narrower than by G₀W₀ in our tests."], "structure": {"cell": {"a": 6.721, "b": 8.489, "c": 8.452, "beta": 105.37}, "sites": [["C", "4e", 0.1377, 0.1461, 0.3244], ["C", "4e", 0.344, 0.5237, 0.237], ["H", "4e", 0.0809, 0.686, 0.6458], ["H", "4e", 0.1089, 0.0433, 0.3931], ["H", "4e", 0.1906, 0.1053, 0.2203], ["H", "4e", 0.2256, 0.066, 0.6965], ["H", "4e", 0.2582, 0.217, 0.4044], ["H", "4e", 0.3817, 0.5808, 0.1331], ["H", "4e", 0.4818, 0.0285, 0.818], ["O", "4e", 0.1925, 0.584, 0.4818], ["O", "4e", 0.4043, 0.7097, 0.895], ["N", "4e", 0.0449, 0.7463, 0.2346], ["S", "4e", 0.2527, 0.6664, 0.3515]], "relaxed_in": "r²SCAN+rVV10", "starting_structure": "a measured one from the Crystallography Open Database"}, "values": {"sites": {"C1": {"Vzz_1e21_V_per_m2": 3.46, "asymmetry": 0.13}, "C2": {"Vzz_1e21_V_per_m2": 2.16, "asymmetry": 0.11}, "H1": {"Vzz_1e21_V_per_m2": 3.09, "asymmetry": 0.19, "isotope": "2H", "quadrupole_coupling_size_MHz": 0.213, "highest_NQR_line_MHz": 0.17}, "H2": {"Vzz_1e21_V_per_m2": 2.73, "asymmetry": 0.08, "isotope": "2H", "quadrupole_coupling_size_MHz": 0.188, "highest_NQR_line_MHz": 0.145}, "H3": {"Vzz_1e21_V_per_m2": 2.74, "asymmetry": 0.07, "isotope": "2H", "quadrupole_coupling_size_MHz": 0.189, "highest_NQR_line_MHz": 0.145}, "H4": {"Vzz_1e21_V_per_m2": 2.76, "asymmetry": 0.02, "isotope": "2H", "quadrupole_coupling_size_MHz": 0.191, "highest_NQR_line_MHz": 0.144}, "H5": {"Vzz_1e21_V_per_m2": 2.73, "asymmetry": 0.06, "isotope": "2H", "quadrupole_coupling_size_MHz": 0.188, "highest_NQR_line_MHz": 0.144}, "H6": {"Vzz_1e21_V_per_m2": 2.67, "asymmetry": 0.03, "isotope": "2H", "quadrupole_coupling_size_MHz": 0.185, "highest_NQR_line_MHz": 0.14}, "H7": {"Vzz_1e21_V_per_m2": 2.72, "asymmetry": 0.02, "isotope": "2H", "quadrupole_coupling_size_MHz": 0.188, "highest_NQR_line_MHz": 0.142}, "O1": {"Vzz_1e21_V_per_m2": 11.9, "asymmetry": 0.12, "isotope": "17O", "quadrupole_coupling_size_MHz": 7.38, "highest_NQR_line_MHz": 2.21}, "O2": {"Vzz_1e21_V_per_m2": 11.8, "asymmetry": 0.16, "isotope": "17O", "quadrupole_coupling_size_MHz": 7.32, "highest_NQR_line_MHz": 2.18}, "N": {"Vzz_1e21_V_per_m2": -9.85, "asymmetry": 0.35, "Vzz_axis": "at 71° to the line to its nearest atom, an H", "isotope": "14N", "quadrupole_coupling_size_MHz": 4.87, "highest_NQR_line_MHz": 4.08}, "S": {"Vzz_1e21_V_per_m2": 2.99, "asymmetry": 0.79, "isotope": "33S", "quadrupole_coupling_size_MHz": 5.01, "highest_NQR_line_MHz": 2.75}}}, "ground_state": {"method": "r²SCAN+rVV10", "program": "dft", "energy_above_hull_meV_per_atom": 190, "magnetic_order": "none"}, "notes_on_the_results": {"notes": ["By Löwdin's projections, N's p orbital along the axis of Vzz holds 1.75 electrons, and the two across it 1.24 each on average. These counts move charge from anions to cations, so they compare only between sites with like neighbours, and to about 0.03 electron. In our tests such counts followed large changes of a gradient, but not always those of about 10%.", "The remaining notes are on the crystal's structure and ground state.", "Its volume ends 6% smaller than in the measured structure from which it began. The calculation leaves out thermal and zero-point expansion.", "Another structure of this formula, one from the Materials Project in space group P-1, made of separate C₂H₆O₄NS₂ and C₂H₈N groups, lies 13 meV per atom below the crystal."]}, "run_times": {"this_property": ["r²SCAN+rVV10 single point with electric field gradients (52 atoms, 90 k-points): 12 s on 16 vCPUs (AMD EPYC).", "r²SCAN+rVV10 single point (52 atoms, 90 k-points): 19 s on 16 vCPUs (AMD EPYC).", "Together these used 8.3 vCPU-minutes."]}}